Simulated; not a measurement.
{"property": "XPS core-level shifts at a defect", "host": "monoclinic HfO₂", "formula": "HfO2", "space_group": "P2_1/c", "defect": "La on a site of Hf next to an interstitial Cu", "symbol": "La_Hf–Cu_i(+2)", "charge": 2, "series": ["Core-level shifts of the host's atoms around a guest on a site of Hf next to an interstitial Cu in monoclinic HfO₂"], "method": "Every value is calculated by DFT, and not measured, in the plane-wave PAW program VASP 6.6.1. The cell has 144 sites, on a lattice from r²SCAN in our DFT code, with one mean-value k-point, a cutoff of 410 eV, a finer grid for the density than usual and the PAW files Cu, Hf_sv_GW, La and O. The start is the lowest state of this charge in an earlier search of many sites, shapes and spins, in r²SCAN and HSE06. Its relaxation is in the meta-GGA r²SCAN, as a closed shell. That state's bonds, charges and core levels are used to choose at most three atoms, within 5.5 Å of the defect. On that structure, r²SCAN, the screened hybrid HSE06 and the GGA PBEsol give each one's binding energy as the difference of two total energies (ΔSCF), without and with a whole core hole. Its electron leaves the cell, the valence electrons relax, and the atoms and the other core electrons are held. The hole has no spin, and there is no spin–orbit coupling. Such an energy holds a constant of the PAW file, so only its shift is given, from a reference in the same supercell. Our own code aligns each cell with the perfect one by its far atoms' core levels, and takes out the potential of a charged defect's images, as Kumagai and Oba's point charges (Phys. Rev. B 89, 195205) in the crystal's calculated static permittivity. Bader charges are from critic2, with the smooth valence density summed in the whole density's basins, so they can differ from all-electron ones. The warm-ups start from neutral atoms' density, which in a charged cell draws a harmless warning from VASP's mixer (BRMIX).", "definitions": "A positive shift is to a higher binding energy. It's that between two peaks of one sample, with one Fermi level, in the limit of few defects. A defect that moves the Fermi level also moves all the peaks together, which isn't counted. A charged defect's own potential is counted, with no screening by free carriers or by a nearby defect of the other sign. The initial-state part is from the Kohn–Sham core level in the ground state, and the screening part is the rest, which is negative where the electrons screen the hole better than at the reference. The final state is the one that an SCF with a closed shell reached, and there are no satellites, widths or intensities. Few atoms lie beside a dilute defect, so a shift doesn't show that its peak could be seen. A small v is a vacancy.", "lab_check": "This method missed its lab check, whose mark was a mean miss of 25%. On 36 shifts of a host's atom with one or two known bonds changed, r²SCAN's mean miss was 0.63 eV, or 56% of the measured shifts' mean size (59% in HSE06 and 52% in PBEsol). Of the 34 that were measured at 0.3 eV or more, it gave 33 the right sign and 1 almost no shift, but it gave the smaller shift of Si–H in silicon the wrong sign. All are lines of O, C, Si, Ge or As, so no metal's line was checked, and none was measured at a lone defect in a bulk crystal. They are of the same bond at a surface, at an interface or in a film, where its strain, screening and charge differ. Our shift was too large in 13 of the 14 where our defect was charged (mostly O–H), and too small in 15 of the 22 where it was neutral. On 6 shifts between two forms of a guest, mostly in heavily doped or implanted samples, r²SCAN's mean miss was 2.55 eV (89%), with every sign right. Most of that miss is from two shifts in SiO₂ between forms of opposite charge, which it made about 2.5 times too large.", "known_error": "In our tests in r²SCAN, a cell about twice as large moved 35 shifts at 16 charged defects by a mean 0.02 eV (1.5% of their mean size) and at most 0.08, and 12 shifts at 6 neutral ones by a mean 0.04 eV (6%) and at most 0.15, at a deep defect in silicon. A cutoff of 600 eV with harder PAW files for the light elements moved 20 shifts by a mean 0.01 eV (0.7%). Like atoms' core levels in the perfect cells differ by up to 0.04 eV, and mostly by under 0.01, so a shift of under 0.1 eV means little. Searching 61 defects again, with three times the random moves, found a lower state at 7 of their 183 stable charges (4%).", "notes": ["La's own line isn't given, as charge that falls into its 4f shell splits that line.", "In our tests on a few gas molecules, this PAW file for Hf, with its frozen core, made Hf 4f shifts from the HfO₂ molecule's line about 0.3 eV (19%) larger than all-electron ΔSCF's in PySCF."], "lines": [{"line": "Cu 2p", "atom": "Cu1", "which": "the defect's own Cu", "neighbours_in_r²SCAN": "4 O at 1.80 to 1.83 Å and 2 Hf at 2.58 to 2.61 Å", "Bader_charge_in_r²SCAN_e": 1.13, "against": "the line of Cu_Hf(-3) in the same crystal", "no_value": {"r²SCAN": "With the core hole, the far atoms feel about half of the usual charge or less, by a rough test of ours. So unless a filled defect level is only polarised, the valence band may have given the defect much of an electron, leaving a hole spread over the cell, whose energy this cell can't give."}}, {"line": "O 1s", "atom": "O3", "which": "the O whose bonds the defect changes most, or one of several such, which is on or near a site of its own, 1.8 Å from the nearest part of the defect", "neighbours_in_r²SCAN": "1 Cu at 1.80 Å, 2 Hf at 2.18 to 2.25 Å and 1 La at 2.46 Å", "Bader_charge_in_r²SCAN_e": -1.15, "against": "the line of O on the same kind of site in the perfect crystal", "note": "With the hole the lowest empty level lies only 0.19 eV in r²SCAN and 0.16 eV in PBEsol above the highest filled one, at this k-point. So some charge may have fallen towards that hole, or another final state may lie close by, and this shift is less sure.", "shift_eV": {"r²SCAN": 1.02, "HSE06": 1.21, "PBEsol": 0.96}, "shift_from_the_mean_line_of_all_its_sites_eV": {"r²SCAN": 0.78, "HSE06": 0.95, "PBEsol": 0.73}, "agreement_between_methods": "The three methods agree on the sign. They span 0.25 eV, or 24% of their mean size.", "parts_in_r²SCAN_eV": {"initial_state": 1.62, "screening": -0.6}, "alignment_and_images_included_in_r²SCAN_eV": 0.53, "reference_sites_in_r²SCAN": [{"share": 0.5, "neighbours": "4 Hf at 2.14 to 2.25 Å", "Bader_charge_e": -1.36, "shift_from_the_mean_eV": 0.24}, {"is_this_atom's": true, "share": 0.5, "neighbours": "3 Hf at 2.04 to 2.14 Å", "Bader_charge_e": -1.3, "shift_from_the_mean_eV": -0.24}]}, {"line": "Hf 4f", "atom": "Hf13", "which": "the Hf whose bonds the defect changes most, or one of several such, which is on or near a site of its own, 2.6 Å from the nearest part of the defect", "neighbours_in_r²SCAN": "7 O at 2.04 to 2.21 Å and 1 Cu at 2.58 Å", "Bader_charge_in_r²SCAN_e": 2.61, "against": "the line of Hf in the perfect crystal", "shift_eV": {"r²SCAN": 0.47, "HSE06": 0.53, "PBEsol": 0.42}, "agreement_between_methods": "The three methods agree on the sign. They span 0.11 eV, or 23% of their mean size.", "parts_in_r²SCAN_eV": {"initial_state": 0.52, "screening": -0.05}, "alignment_and_images_included_in_r²SCAN_eV": 0.5, "reference_sites_in_r²SCAN": [{"neighbours": "7 O at 2.04 to 2.25 Å", "Bader_charge_e": 2.66}]}], "structure_in_r²SCAN": {"shape": "One Cu lies between the sites, with 4 O at 1.80 to 1.83 Å and 2 Hf at 2.58 to 2.61 Å. One La lies on a 7-fold site of Hf, with 7 O at 2.24 to 2.46 Å. Those two atoms are 3.88 Å apart.", "largest_force_eV_per_Å": 0.03, "triplet_above_the_closed_shell_at_this_structure_and_k_point_eV": 1.28, "nearest_and_most_shifted_atoms": {"columns": "atom, x, y and z (Å from the defect's middle), Bader charge (e), and initial-state shift (eV; Cu 2p, Hf 4f and O 1s) from its own site in the perfect crystal, or for one of the defect's own atoms from its reference", "rows": ["Cu1 -0.389 0.034 -1.902 +1.13 +8.55", "La2 0.389 -0.034 1.902 +2.17 –", "O3 -0.410 -0.783 -0.303 -1.15 +1.62", "O4 0.118 -1.543 -2.665 -1.16 +1.88", "O5 -0.337 0.867 -3.526 -1.18 +1.75", "O6 -0.802 1.621 -1.093 -1.17 +1.85", "O7 -0.729 -1.864 2.562 -1.29 -0.09", "O8 -1.532 1.050 1.438 -1.29 +0.24", "O9 1.248 1.469 3.406 -1.34 +0.08", "O10 1.670 1.522 0.568 -1.34 +0.22", "O11 2.086 -1.360 0.736 -1.35 +0.18", "O12 1.677 -1.270 3.586 -1.35 +0.03", "Hf13 1.602 -0.156 -3.526 +2.61 +0.52", "Hf14 -2.373 0.304 -0.223 +2.60 +0.45", "O15 -2.704 -1.186 -1.736 -1.36 +0.48", "O16 1.989 1.301 -2.011 -1.36 +0.42", "Hf17 -1.642 2.526 -2.944 +2.67 +0.66", "Hf18 0.970 -2.399 -0.764 +2.66 +0.66", "O19 -3.138 -1.266 0.908 -1.34 +0.63", "O20 2.436 1.382 -4.615 -1.34 +0.62"]}, "references": {"Cu_Hf(-3)": "One Cu lies 0.73 Å from a 7-fold site of Hf, with 4 O at 1.96 to 2.48 Å."}, "primitive_cell_Å": ["5.1136 0.0000 -0.0068", "0.0000 5.1816 0.0000", "-0.8647 0.0000 5.2237"], "supercell_matrix": [[-1, 2, -1], [1, 2, 1], [2, -1, -1]], "nearest_image_Å": 12.4}, "run_times": ["r²SCAN relaxation in VASP, with core levels and a triplet's single point, 2 runs (144 to 145 atoms): 971 to 3,014 s each on 16 vCPUs (AMD EPYC, Intel Xeon).", "r²SCAN relaxation of the perfect cell in VASP, with core levels (144 atoms): 401 s on 16 vCPUs (AMD EPYC).", "r²SCAN single point in VASP, and its Bader charges in critic2, 3 runs (144 to 145 atoms): 417 to 858 s each on 16 vCPUs (AMD EPYC, Intel Xeon).", "r²SCAN single points without a core hole and with each, in VASP, from a semilocal warm-up, 4 runs (144 to 145 atoms): 450 to 2,161 s each on 16 vCPUs (AMD EPYC).", "HSE06 single point without a core hole, in VASP, from a semilocal warm-up, 2 runs (144 to 145 atoms): 1,545 to 2,896 s each on 16 vCPUs (AMD EPYC).", "HSE06 single point with a core hole, in VASP, from a semilocal warm-up, 5 runs (144 to 145 atoms): 1,078 to 2,186 s each on 16 vCPUs (AMD EPYC, Intel Xeon).", "PBEsol single points without a core hole and with each, in VASP, from a semilocal warm-up, 3 runs (144 to 145 atoms): 258 to 1,266 s each on 16 vCPUs (AMD EPYC).", "PBEsol single point without a core hole, in VASP, from a semilocal warm-up (144 atoms): 178 s on 16 vCPUs (AMD EPYC)."]}